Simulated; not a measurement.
{"formula": "C12H18Cl4N2OZn", "space_group": "P-1", "property": "spin–orbit splittings at the band edges", "method": {"name": "r²SCAN with spin–orbit coupling", "program": "dft", "known_error": "In our tests on 11 semiconductors with no atom heavier than tellurium, r²SCAN's split-off energies were typically 5% under the measured ones (in Carrier and Wei, arXiv:cond-mat/0403409), while its gaps are usually too narrow, and its spin splittings have had only one test against measurement (Sakano et al., arXiv:1205.3005)."}, "notes": ["The bands, and so the gap, were made self-consistent with spin–orbit coupling, with no atom moved.", "The crystal has an inversion, which with time reversal keeps every level twofold, so no band's spins are split.", "Coordinates of k are in the reciprocal axes of the conventional cell.", "The remaining notes are on the crystal's structure and ground state.", "In a crystal of molecules, the gap in r²SCAN+rVV10 was typically 35 to 45% narrower than by G₀W₀ in our tests."], "values": {"r²SCAN_gap_without_the_coupling_eV": 4.65, "r²SCAN_gap_with_the_coupling_eV": 4.64, "valence_top_at": "zone-boundary point k = (0, 0, 0.5)", "conduction_bottom_at": "near k = (0.12, 0.46, −0.5)", "valence_spin_splitting_meV": 0, "valence_spin_splitting_coefficient_α_eV_Å": 0, "conduction_spin_splitting_meV": 0, "conduction_spin_splitting_coefficient_α_eV_Å": 0}, "structure": {"cell": {"a": 7.467, "b": 9.683, "c": 12.9, "alpha": 94.44, "beta": 106.76, "gamma": 110.72}, "sites": [["N", "2i", 0.1242, 0.4747, 0.1768], ["N", "2i", 0.162, 0.0783, 0.8218], ["H", "2i", 0.0285, 0.5681, 0.8727], ["H", "2i", 0.0087, 0.0088, 0.796], ["H", "2i", 0.1042, 0.4126, 0.3724], ["H", "2i", 0.143, 0.9631, 0.6244], ["H", "2i", 0.2013, 0.5248, 0.1255], ["H", "2i", 0.1612, 0.385, 0.197], ["H", "2i", 0.2, 0.1484, 0.8962], ["H", "2i", 0.1931, 0.5992, 0.5422], ["H", "2i", 0.2364, 0.1057, 0.482], ["H", "2i", 0.2345, 0.0045, 0.8349], ["H", "2i", 0.2449, 0.7726, 0.1967], ["H", "2i", 0.2592, 0.7291, 0.0194], ["H", "2i", 0.2911, 0.3782, 0.8381], ["H", "2i", 0.3074, 0.8697, 0.5387], ["H", "2i", 0.3299, 0.9572, 0.3644], ["H", "2i", 0.3622, 0.6243, 0.992], ["H", "2i", 0.3577, 0.3824, 0.5186], ["H", "2i", 0.3804, 0.5194, 0.6963], ["Zn", "2i", 0.3936, 0.1616, 0.1529], ["C", "2i", 0.1542, 0.5319, 0.3719], ["C", "2i", 0.1709, 0.5832, 0.2763], ["C", "2i", 0.1954, 0.0848, 0.6388], ["C", "2i", 0.2138, 0.1635, 0.7382], ["C", "2i", 0.2033, 0.6366, 0.4663], ["C", "2i", 0.2326, 0.7347, 0.2722], ["C", "2i", 0.2472, 0.1649, 0.5597], ["C", "2i", 0.2666, 0.7894, 0.464], ["C", "2i", 0.2784, 0.319, 0.7599], ["C", "2i", 0.2802, 0.8382, 0.367], ["C", "2i", 0.3145, 0.321, 0.5802], ["C", "2i", 0.3287, 0.3977, 0.6798], ["O", "2i", 0.2408, 0.6233, 0.007], ["Cl", "2i", 0.205, 0.9316, 0.044], ["Cl", "2i", 0.2617, 0.205, 0.2846], ["Cl", "2i", 0.2763, 0.794, 0.7737], ["Cl", "2i", 0.3587, 0.3334, 0.0448]], "relaxed_in": "r²SCAN+rVV10", "starting_structure": "a measured one from the Crystallography Open Database"}, "ground_state": {"method": "r²SCAN+rVV10", "program": "dft", "energy_above_hull_meV_per_atom": 114, "magnetic_order": "none"}, "notes_on_the_results": {"notes": ["Without the coupling, neither edge is a threefold level that lies clear of the other bands, so no split-off energy is given."]}, "run_times": {"this_property": ["r²SCAN single point, 2 runs (76 atoms): 7 s (12 k-points) and 41 s (60 k-points) on 16 vCPUs.", "r²SCAN single point with band energies, 3 runs (76 atoms, 12 k-points): from 11 s (bands at 15 k-points) to 28 s (bands at 70 k-points) on 16 vCPUs (AMD EPYC), summing to 65 s.", "r²SCAN+SOC single point with band energies (76 atoms, 12 k-points, with a search for the band edges over many further k-points): 26 s on 16 vCPUs (AMD EPYC).", "Together these used 37 vCPU-minutes."]}}